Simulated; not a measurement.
{"formula": "KHgMnBr5", "space_group": "C2/c", "property": "orbital make-up of the electronic states", "method": {"name": "r²SCAN+U+rVV10 (U = 1.7 eV on Mn), with Löwdin's projections of the states", "program": "our DFT code", "known_error": "In our tests on eleven compounds of Cr to Ni, VASP's U, which acts on other orbitals than our DFT code's, gave the d states 1 to 9 points more of the valence edge, in one made the lowest empty state another band's, and moved the d states' centre up by up to 0.4 eV and the anion's p down by up to 0.6 in the five where those were compared, while another choice of orbitals often changes a share by 10 to 60% of itself."}, "notes": ["Our DFT code projects the states on free atoms' orbitals, made orthogonal by Löwdin's method, and our own script averages over energy, so counts and shares are approximate.", "A shell's centre is the mean energy of the middle 80% of its filled states, over all its element's atoms, and its marks are the means around their 10% and 90% points. Its count includes its share of the bonds, so a formally empty shell has one too.", "Energies are from the valence-band top, and states are counted down to −12 eV, or −17 for K 3p, Hg 5d and Br 4p. A shell may have gaps between its marks, so its centre is a mean and needn't be a level. Weight in a distant band can pull a mark far out, and the centre too.", "The U lowers the filled states of the shell that it acts on and raises the empty ones, so these figures depend on its size.", "The shares of the highest filled and the lowest empty state are means over any states that are degenerate with them. Those within 0.3 eV can differ, since a flatter band nearby can outweigh that state.", "These states are calculated without spin–orbit coupling, which would split Br 4p and Hg 5d.", "The remaining notes are on the crystal's structure and ground state.", "In our tests on five chlorides and bromides, the gap in r²SCAN with a U was up to 1.5 eV too narrow.", "r²SCAN+U+rVV10 can choose the wrong magnetic order, or give one to a crystal that really has none."], "caution": "Some of these results are doubtful; see the notes after them.", "values": {"filled_shells": {"K 3p": {"electrons_per_atom": 6.0, "centre_eV": -12.21, "lower_mark_eV": -12.3, "upper_mark_eV": -12.2}, "Hg 5d": {"electrons_per_atom": 10.0, "centre_eV": -5.66, "lower_mark_eV": -6.1, "upper_mark_eV": -4.6}, "Mn 3d": {"electrons_per_atom": 5.2, "centre_eV": -2.84, "lower_mark_eV": -3.6, "upper_mark_eV": -0.6}, "Br 4p": {"electrons_per_atom": 5.6, "centre_eV": -1.57, "lower_mark_eV": -3.5, "upper_mark_eV": -0.4}}, "shares_within_0.3_eV_of_the_valence_band_top_percent": {"Br 4p": 81, "Mn 3d": 13, "Hg 5d": 4, "the rest": 2}, "shares_within_0.3_eV_of_the_conduction_band_bottom_percent": {"Br 4p": 33, "Mn 3d": 3, "the rest": 64}, "shares_of_the_highest_filled_state_percent": {"Br 4p": 79, "Mn 3d": 13, "Hg 5d": 6, "the rest": 2}, "shares_of_the_lowest_empty_state_percent": {"Br 4p": 29, "Mn 3d": 1, "the rest": 70}}, "structure": {"cell": {"a": 9.24, "b": 12.504, "c": 9.556, "beta": 111.1}, "sites": [["K", "4e", 0, 0.3576, 0.25], ["Hg", "4a", 0, 0, 0], ["Mn", "4e", 0, 0.6826, 0.25], ["Br", "4e", 0, 0.0907, 0.25], ["Br", "8f", 0.1338, 0.2045, 0.618], ["Br", "8f", 0.1786, 0.4318, 0.9573]], "relaxed_in": "r²SCAN+U+rVV10 (U = 1.7 eV on Mn)", "starting_structure": "a calculated one from the Alexandria database"}, "ground_state": {"method": "r²SCAN+U+rVV10", "program": "our DFT code", "energy_above_hull_meV_per_atom": 62, "magnetic_order": "antiferromagnetic"}, "notes_on_the_results": {"notes": ["The highest energy at which K 3p holds most of the states is −12.12 eV, and the next band begins 5.35 eV above that.", "The rest of the states lies in shells that aren't named, such as most elements' outer s, or in no orbital, as between the atoms. At the conduction-band bottom it is so large that the named shells are a poor description. Most metals' empty p shells aren't projected on, so their neighbours' counts and shares take in part of that weight."]}, "run_times": {"this_property": ["Our DFT code, r²SCAN+U+rVV10 single point with density of states (32 atoms, 3×3×3 k-mesh, 245-point k-mesh for the density of states, spin-polarised): 1.7 min on 16 vCPUs (AMD EPYC)."]}}